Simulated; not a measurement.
{"formula": "PdSO4", "space_group": "Cc", "property": "band gap under pressure", "method": {"name": "r²SCAN+rVV10, from cells of slightly less and more volume with the shape and atoms relaxed, at 0 K", "program": "dft", "known_error": "In our tests of r²SCAN on nine mostly stiff crystals without moments, the gap's dE/d ln V was on average 1.0 eV from the measured one and its dE/dP 7 meV per GPa, though a soft crystal's error per GPa can be many times that."}, "notes": ["Its molecules, chains or layers are only weakly bound to one another, so the modulus, and any slope per GPa, is rough.", "The remaining notes are on the crystal's structure and ground state.", "In our tests on compounds of Rh, Ir, Pd, Pt or Au with oxygen or a halogen, the gap in r²SCAN+rVV10 was typically 30 to 50% narrower than HSE06's, which may itself be too wide."], "caution": "Some of these results are doubtful; see the notes after them.", "values": {"gap_slope_with_pressure_meV_per_GPa": 28.8, "gap_slope_with_log_volume_eV": -0.69, "least_direct_gap_slope_with_log_volume_eV": -0.23, "hydrostatic_bulk_modulus_GPa": 23.9}, "structure": {"cell": {"a": 8.608, "b": 8.609, "c": 9.159, "beta": 107.17}, "sites": [["Pd", "4a", 0, 0.0778, 0], ["Pd", "4a", 0.0538, 0.4217, 0.6745], ["S", "4a", 0.2762, 0.1713, 0.5873], ["S", "4a", 0.277, 0.3281, 0.0873], ["O", "4a", 0.1161, 0.2776, 0.9865], ["O", "4a", 0.1781, 0.2212, 0.6876], ["O", "4a", 0.1936, 0.0444, 0.483], ["O", "4a", 0.2581, 0.4569, 0.1886], ["O", "4a", 0.2967, 0.3004, 0.4874], ["O", "4a", 0.3596, 0.2003, 0.1893], ["O", "4a", 0.3721, 0.3789, 0.9847], ["O", "4a", 0.4352, 0.1195, 0.6912]], "relaxed_in": "r²SCAN+rVV10", "starting_structure": "a calculated one from the Open Quantum Materials Database"}, "ground_state": {"method": "r²SCAN+rVV10", "program": "dft", "energy_above_hull_meV_per_atom": 29, "band_gap_eV": 1.32, "magnetic_order": "none"}, "notes_on_the_results": {"notes": ["With 2% less and more volume (steps of 0.02 in ln V), and the shape and atoms relaxed, the pressure changes by +0.52 and −0.43 GPa, which is a bulk modulus of 23.9 GPa. Each 1% of volume changes a by 0.12%, b by 0.11% and c by 0.87%, and the angles too.", "The r²SCAN+rVV10 gap changes by +12 meV when squeezed and by −15 meV when stretched, so dE/d ln V is −0.69 eV and dE/dP is 28.8 meV per GPa.", "The least direct gap changes by +4 meV when squeezed and by −5 meV when stretched, so its dE/d ln V is −0.23 eV and its dE/dP is 9.7 meV per GPa.", "A slope of under 1 eV in the volume is within the method's error, so even its sign is unsure.", "The remaining notes are on the crystal's structure and ground state.", "The crystal's relaxation moved far from the starting structure.", "The crystal lies 29 meV per atom above another structure of this formula, one from OQMD in space group P4_2/m.", "Another structure of this formula, one from the Materials Project in space group C2/c, lies 18 meV per atom below the crystal."]}, "run_times": {"this_property": ["r²SCAN+rVV10 relaxation in a fixed cell, 9 runs (24 atoms, 147 k-points): from 21 s (1 step) to 2.1 min (6 steps) on 16 vCPUs (Intel Xeon), summing to 10 min.", "r²SCAN+rVV10 single point with band energies, 3 runs (24 atoms): from 15 s to 24 s (both of those: 32 k-points, bands at 42 k-points) on 16 vCPUs (Intel Xeon), summing to 59 s.", "Together these used 3.0 vCPU-hours."]}}